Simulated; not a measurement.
{"formula": "SrAg2AsS4", "space_group": "I222", "property": "plasma frequency and Fermi velocity", "method": {"name": "r²SCAN", "program": "The DFT code and BoltzTraP2 26.3.1", "known_error": "In our tests on 28 metals, its plasma frequencies missed the measured ones by 13% in the median and were mostly too high, most of all in the magnets Fe and FeSn, at 1.7 and 2.6 times the measured."}, "notes": ["BoltzTraP2 interpolated the bands from 1242 irreducible k-points. The sums over the Fermi surface are at 300 K, without spin–orbit coupling, averaged over magnetic domains. The plasma frequency is Drude's, unscreened. All electrons are taken to have one mean free path λ, which isn't calculated. Correlations that make electrons heavier are left out.", "These are the figures of the magnetic order that is given, and can change much with that order."], "caution": "Some of these results are doubtful; see the notes after them.", "values": {"plasma_frequency_eV": 0.36, "rms_fermi_velocity_1e5_m_per_s": 1.75, "resistivity_times_mean_free_path_1e-16_ohm_m2": 772, "lowest_plasma_frequency_eV": 0.25, "highest_plasma_frequency_eV": 0.43, "resistivity_times_mean_free_path_along_best_axis_1e-16_ohm_m2": 533, "resistivity_times_mean_free_path_along_worst_axis_1e-16_ohm_m2": null}, "structure": {"cell": {"a": 6.804, "b": 7.041, "c": 7.74}, "sites": [["Ag", "4i", 0, 0, 0.304], ["Sr", "2b", 0.5, 0, 0], ["As", "2d", 0, 0.5, 0], ["S", "8k", 0.196, 0.3066, 0.1734]], "relaxed_in": "r²SCAN", "starting_structure": "a calculated one from the Alexandria database"}, "ground_state": {"method": "r²SCAN", "program": "dft", "energy_above_hull_meV_per_atom": 104, "magnetic_order": "antiferromagnetic"}, "notes_on_the_results": {"notes": ["The plasma frequency is 0.43 eV along a, 0.37 along b and 0.25 along c, with a root mean square of 0.36. On their own k-mesh, these sums have 0.037 states per eV and atom at the Fermi level.", "The resistivity times λ is 533 × 10⁻¹⁶ Ω m² along a, 819 along b and 1300 along c, with a harmonic mean of 772. A product of over 999 isn't given as a value, since it is only rough, and the k-mesh's noise can make it far too low.", "In this method it has few carriers, whose number rests on a slight overlap of the bands, so these figures are only rough.", "The remaining notes are on the crystal's structure and ground state.", "Each spin is spread over several atoms or lies between them. The spin density's absolute value adds up to 0.94 μB per formula unit, and the moments within atomic spheres, without their signs, to 0.56. The state that counts as parallel spins has a net moment of 0.92 μB per formula unit. DFT often gives a metal weak moments that the real one lacks, so this one's may not be real.", "The ground state's bands, in r²SCAN, touch or overlap only slightly, and that functional can close a real gap."]}, "run_times": {"this_property": ["r²SCAN single point with band energies (16 atoms, 256 k-points, bands at 70 k-points, spin-polarised): 6.5 min on 4 vCPUs (Intel Xeon).", "r²SCAN single point with band energies, 8 runs (16 atoms, 256 k-points, spin-polarised): from 2.2 min to 3.8 min (both of those: bands at 320 k-points) on 16 vCPUs (Intel Xeon), summing to 24 min.", "BoltzTraP2, band interpolation and Boltzmann transport, 4 runs (16 atoms, 6 bands): from 2 s (417 irreducible k-points) to 8 s (1,242 irreducible k-points) on 4 vCPUs (AMD EPYC), summing to 16 s.", "Together these used 6.8 vCPU-hours."]}}